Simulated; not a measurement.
{"formula": "Ca2BiO2(AsO4)", "space_group": "Cmc2_1", "property": "point defect", "of": {"defect": "Ca vacancy"}, "method": {"name": "HSE06 supercell at one k-point, with the atoms held where r²SCAN left them after a search in PBEsol, and corrected for its size", "program": "VASP 6.6.1, with our DFT code for the band gap and the permittivities, and pydefect 0.10.1 for the correction", "known_error": "This sort of defect wasn't checked systematically, but donors' levels deeper than 0.1 eV were 0.3 eV from measured ones on average, and anion vacancies' 0.5 eV; it binds localised holes less deeply than our study in r²SCAN, by up to 2 eV in the widest gaps."}, "notes": ["Charges from +4 to −2 were calculated, in a supercell of 80 atoms whose images lie 10.5 Å apart. There, at one mean-value k-point, away from Γ, VASP relaxed 55 defect structures with PBEsol, and then, with r²SCAN, the best at each charge that the defect held. A relaxation stops, often at its first step in the second functional, once it is predicted to gain under 4 meV more in the first or 8 meV in the second, and that gain is counted. One that runs out of steps may have up to 50 meV left. The size correction (after Kumagai and Oba) uses a static permittivity of 9.8 to 14.9 by axis.", "At a charge of 0 or above, the vacancy's holes can bond the anions around it in many ways. So further starting structures brought those anions together, or moved one towards the empty site. The most promising new structures, if any, were also relaxed in r²SCAN, and count where it finds them clearly lower. A still lower one isn't ruled out.", "Each charge's spin was chosen at a k-point that splits degenerate levels, and in PBEsol unless another came close there, so a higher one may be the true one. Only the nearest neighbours are listed, so longer bonds may be left out.", "The remaining notes are on the crystal's structure and ground state.", "With spin–orbit coupling a gap in r²SCAN is usually too narrow, so it needn't be nearer the real one than the gap without."], "caution": "Some of these results are doubtful; see the notes after them.", "values": {"host_band_gap_eV": 4.53, "stable_charges": null, "transition_levels": [{"charges": "+2/+1", "above_valence_band_eV": 0.64, "below_conduction_band_eV": 3.88}, {"charges": "+1/0", "above_valence_band_eV": null, "below_conduction_band_eV": null}, {"charges": "0/-2", "above_valence_band_eV": null, "below_conduction_band_eV": null}]}, "structure": {"cell": {"a": 8.872, "b": 11.927, "c": 5.553}, "sites": [["Ca", "8b", 0.1973, 0.1061, 0], ["Bi", "4a", 0, 0.4099, 0.0096], ["As", "4a", 0, 0.1821, 0.4561], ["O", "4a", 0, 0.0522, 0.3276], ["O", "4a", 0, 0.1823, 0.7599], ["O", "8b", 0.1523, 0.4977, 0.7498], ["O", "8b", 0.1566, 0.2447, 0.344]], "relaxed_in": "r²SCAN", "starting_structure": "a measured one from the Crystallography Open Database"}, "ground_state": {"method": "r²SCAN", "program": "our DFT code", "energy_above_hull_meV_per_atom": 0, "magnetic_order": "none"}, "notes_on_the_results": {"notes": ["VASP then ran HSE06 on six of the defect's structures and on the perfect cell, with the atoms held. Those are the states that were stable in r²SCAN or might become so, and the hybrid hasn't tested any other charge. The valence-band top is the perfect cell's highest level, moved by r²SCAN's step from its k-point to the true top, and the gap of 4.5 eV is HSE06's by our DFT code. These values leave out spin–orbit coupling, which narrows the ground state's gap by 0.35 eV.", "The study in r²SCAN has these doubts. The closed shell at a charge of 0 came out unstable beside a stable open one, from whose structure it wasn't started. So a lower form or spin of it may have been missed, and its energy and levels aren't settled. By this method a hole also traps itself in the perfect crystal, by 0.53 eV, so no more than the rest of its depth binds it to the defect. The hybrid ran only on its structures, so a level beside a charge of 0 isn't settled here either.", "As the Fermi level rises through the gap, the defect's charge seems to go from +2 to +1, then 0, then −2. (+2/+1) lies 0.64 eV above the valence-band top and 3.88 eV below the conduction-band bottom. (+1/0) isn't settled, and came out 0.96 eV above the valence-band top and 3.57 eV below the conduction-band bottom. (0/−2) isn't settled, and came out 1.06 eV above the valence-band top and 3.47 eV below the conduction-band bottom. It takes more than one electron at once, but there the charge −1 lies 0.06 eV higher, so near that a negative U isn't shown.", "Counting from the valence-band top, the study from r²SCAN's energies, in the same gap, has (+2/+1) at 0.57 eV; (+1/−1) unsettled at 0.67 eV; (−1/−2) at 1.43 eV. That study's energy at a charge of −1 isn't plain r²SCAN's, whose self-interaction tends to spread a carrier. The trapped hole's energy is taken from its orbital, as calculated in the same structure without that carrier. Not all of that study's levels are settled.", "At a charge of −2, its 7 nearest O (at first 2.29 to 2.75 Å away) move about 0.2 Å outwards. At a charge of 0, one O atom nearby moves 1.3 Å, and then has 1 O at 1.48 Å. At a charge of +1, with one unpaired electron and 96% of the atoms' spin on two O, one O atom nearby moves 1.4 Å, and then has 1 O at 1.33 Å. At a charge of +2, with two unpaired electrons and 97% of the atoms' spin on two O, one O atom nearby moves 1.2 Å towards the site, and then has 1 O at 1.23 Å, while 2 other O atoms move 0.6 to 0.9 Å towards the site.", "At a charge of +2, HSE06 leaves a force of 1.5 eV/Å, net of any in the perfect cell, on an atom, so that state might gain up to some tenths of an eV by relaxing. With self-interaction taken out, the study in r²SCAN traps a hole 1.43 eV from the valence-band top, at a charge of −1. Methods can differ by half an eV or more on such a carrier, even on one structure.", "In the study in r²SCAN, the last hole at a charge of +2 is bound hardly more deeply, if at all, than one that traps itself in the perfect crystal, which gains 0.53 eV with its self-interaction avoided. So it may belong or pass to the host, and that charge may not be stable. In such a compound of Bi, HSE06's gap may be too wide as well as too narrow, and the levels' depths err with it.", "The remaining notes are on the crystal's structure and ground state.", "Without spin–orbit coupling, a wide gap in r²SCAN of an oxide of Bi is typically within about 10% of the measured edge of absorption."]}, "run_times": {"this_property": ["Our DFT code, r²SCAN single point (20 atoms, 36 k-points): 14 s on 4 vCPUs (AMD EPYC).", "Our DFT code, HSE06 single point with band energies (20 atoms, 36 k-points, bands at 2 k-points): 82 s on 16 vCPUs (AMD EPYC).", "Our DFT code, r²SCAN single point with band energies (20 atoms, 64 k-points, bands at 4 k-points): 23 s on 4 vCPUs (AMD EPYC).", "Our DFT code, r²SCAN DFPT Γ-point phonons, permittivity and Born charges with their ground state (20 atoms, 36 k-points, further k-points of its own for the field's response): 98 s on 4 vCPUs (AMD EPYC 9R45).", "pydefect, finite-size charge corrections, 55 runs: 2 to 7 s each on 4 vCPUs, summing to 2.5 min.", "Its runs, timed or not, include those on the perfect crystal, and the semilocal search for the defect's structures."]}}